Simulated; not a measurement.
{"formula": "K2ZnZr2F12·6H2O", "space_group": "P2_1/c", "property": "relaxed structure and formation energy", "method": {"name": "r²SCAN", "program": "dft", "known_error": "On oxides and halides in our tests, it missed measured formation enthalpies by 0.07 eV per atom and volumes by 1% on average. Its competing phases and elements may have used any of our builds. Put on one zero, their energies agreed within 0.13 meV per atom in nine of ten, but about one magnetic run in fifty ended in another state."}, "notes": ["The hull is built from a list of measured and predicted phases of these elements, in the same method. Most of those were relaxed by a learned potential and then loosely by DFT, which in a few left the potential's cell as it was.", "In our tests the cohesive energies of 22 transition metals missed by 0.4 eV per atom on average, and a compound carries its elements' errors in proportion.", "The formation energy leaves out zero-point energy, which matters with so much hydrogen.", "A label such as O1 counts that element's sites, in the structure's order.", "Our list of phases has no other structure of this formula, so none was compared.", "The gap in r²SCAN is typically 20 to 30% too narrow, by our tests."], "structure": {"cell": {"a": 6.57, "b": 9.984, "c": 12.905, "beta": 113.98}, "sites": [["K", "4e", 0.384, 0.2196, 0.416], ["Zn", "2a", 0, 0, 0], ["Zr", "4e", 0.1879, 0.0149, 0.648], ["O", "4e", 0.0888, 0.6178, 0.6471], ["O", "4e", 0.1847, 0.6282, 0.4389], ["O", "4e", 0.2853, 0.1172, 0.0715], ["H", "4e", 0.0823, 0.6949, 0.3893], ["H", "4e", 0.1179, 0.5706, 0.7178], ["H", "4e", 0.1943, 0.6921, 0.6637], ["H", "4e", 0.2383, 0.5751, 0.3914], ["H", "4e", 0.269, 0.1832, 0.1236], ["H", "4e", 0.4163, 0.0634, 0.1169], ["F", "4e", 0.0349, 0.6161, 0.005], ["F", "4e", 0.0784, 0.033, 0.319], ["F", "4e", 0.1588, 0.2124, 0.6902], ["F", "4e", 0.3496, 0.6641, 0.1943], ["F", "4e", 0.3585, 0.0275, 0.824], ["F", "4e", 0.4266, 0.0698, 0.6002]], "relaxed_in": "r²SCAN", "before_relaxation": {"source": "a measured one from the Crystallography Open Database", "space_group": "P2_1/c", "cell": {"a": 6.631, "b": 10.071, "c": 12.952, "beta": 114.96}, "sites": [["K", "4e", 0.3926, 0.2154, 0.4158], ["Zn", "2a", 0, 0, 0], ["Zr", "4e", 0.1874, 0.0155, 0.6494], ["O", "4e", 0.1096, 0.6117, 0.6502], ["O", "4e", 0.1813, 0.6273, 0.4398], ["O", "4e", 0.2838, 0.1188, 0.0679], ["H", "4e", 0.09, 0.684, 0.395], ["H", "4e", 0.13, 0.582, 0.707], ["H", "4e", 0.173, 0.672, 0.663], ["H", "4e", 0.202, 0.577, 0.384], ["H", "4e", 0.24, 0.164, 0.104], ["H", "4e", 0.374, 0.079, 0.097], ["F", "4e", 0.0433, 0.6129, 0.0038], ["F", "4e", 0.0743, 0.0365, 0.3205], ["F", "4e", 0.1592, 0.2101, 0.6899], ["F", "4e", 0.3467, 0.6612, 0.1962], ["F", "4e", 0.3577, 0.0281, 0.8245], ["F", "4e", 0.4221, 0.0697, 0.6024]]}}, "values": {"formation_energy_eV_per_atom": -2.305, "energy_above_hull_meV_per_atom": 0, "cohesive_energy_eV_per_atom": 4.31, "band_gap_eV": 5.99, "gap_is_direct": true, "least_direct_gap_eV": 5.99, "density_g_per_cm3": 2.84, "volume_Å3_per_atom": 11.05, "magnetic_order": "none", "dimensions_of_bonding": 3, "is_polar": false, "nearest_neighbours_Å": {"O–H": 0.97, "H–F": 1.64, "Zr–F": 1.98, "Zn–O": 2.08, "K–F": 2.65}, "neighbours": {"K": "6 F (5 at 2.65 to 2.77 and 1 at 3.19 Å) and 3 O (1 at 2.86, 1 at 3.09 and 1 at 3.30 Å) [1 more F at 3.46 Å]", "Zn": "6 O (2 at 2.08, 2 at 2.10 and 2 at 2.12 Å) [ZnO₆ octahedron]", "Zr": "7 F at 1.98 to 2.17 Å [ZrF₇ pentagonal bipyramid]", "O1 and O2": "2 H at 0.97 to 0.98 Å (107 to 108° apart), 1 Zn at 2.10 to 2.12 Å and 1 K at 3.09 to 3.30 Å", "O3": "2 H at 0.98 Å (106° apart), 1 Zn at 2.08 Å and 1 K at 2.86 Å", "H1 and H2": "1 O at 0.97 to 0.98 Å, facing 1 F at 1.76 to 1.77 Å (O–H···F 161 to 163°)", "H3, H4, H5 and H6": "1 O at 0.98 Å, facing 1 F at 1.64 to 1.73 Å (O–H···F 163 to 172°)", "F1": "2 Zr at 2.15 and 2.17 Å (114° apart)", "F2, F3, F4 and F5": "1 H at 1.64 to 1.77 Å (bonded to another atom), 1 Zr at 2.02 to 2.09 Å and 1 K at 2.65 to 2.77 Å", "F6": "1 Zr at 1.98 Å and 2 K at 2.73 and 3.19 Å"}, "shortest_distances_of_other_pairs_Å": {"Zr–Zr": 3.62, "K–Zr": 3.99}, "lowest_mixture_of_other_formulas": [{"formula": "ZnF2·4H2O", "space_group": "Pca2_1", "share_of_atoms": 0.429, "formation_energy_eV_per_atom": -1.364, "structure_is_from": "the Materials Project"}, {"formula": "KZrF5", "space_group": "P-1", "share_of_atoms": 0.4, "formation_energy_eV_per_atom": -3.844, "structure_is_from": "the Materials Project"}, {"formula": "H2O", "space_group": "Cmc2_1", "share_of_atoms": 0.171, "formation_energy_eV_per_atom": -1.045, "structure_is_from": "the Materials Project"}], "energy_above_that_mixture_meV_per_atom": -4}, "measured": ["Measured at an unlisted temperature: a = 6.631 Å, b = 10.071 Å, c = 12.952 Å and β = 114.96° (Bukvetskii et al., Koordinatsionnaya Khimiya 19, 526, 1993; COD 1535668). The relaxed volume is 1.4% smaller. In the measured cell, the relaxed fractional coordinates put every atom but H within 0.14 Å of its measured place, and every H within 0.33 Å. A measured place of H is often rough, above all where it was found with X-rays, which hardly see H and put it too near the atom that it is bonded to."], "notes_on_the_results": {"notes": ["DFT reaches this structure both by itself and after a learned potential has taken the relaxation's first steps. No distortion of lower symmetry was looked for, except any that an order of spins or orbitals brings, so the crystal may be unstable against one.", "Through its 6 O, Zn shares no corner. Through its 7 F, Zr shares an edge with 1 Zr. That count leaves out K.", "The formation energy is relative to bcc K, hcp Zn, ω-Zr (lower in r²SCAN than its usual form), O₂ molecules, H₂ molecules and F₂ molecules.", "The relaxed crystal is itself among the listed phases, one from the Materials Project, and the Materials Project or the COD lists a sample in its space group.", "No moments survive from a start with parallel spins.", "The band gap is direct, at Γ."]}, "run_times": {"relaxation_and_ground_state": ["The learned potential PET-MAD, first guess at the structure, which DFT may not use (70 atoms): 24 s on 4 vCPUs (AMD EPYC).", "r²SCAN single point, 3 runs (70 atoms): from 17 s (12 k-points, spin-polarised) to 25 s (60 k-points) on 16 vCPUs (AMD EPYC), summing to 62 s.", "r²SCAN relaxation, 2 runs (70 atoms): 23 s (12 k-points, 8 steps) and 24 s (16 k-points, 6 steps) on 16 vCPUs (AMD EPYC).", "r²SCAN single point with band energies, 2 runs (70 atoms, 16 k-points): 19 s (bands at 17 k-points) and 28 s (bands at 57 k-points) on 16 vCPUs (AMD EPYC).", "Together these used 43 vCPU-minutes."]}}